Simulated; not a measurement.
{"formula": "CaInVF6", "space_group": "P312", "property": "band gap", "method": {"name": "HSE06, without phonons or spin–orbit coupling", "program": "dft", "known_error": "In our tests on 44 magnetic insulators of 3d metals, HSE06 missed the measured gap, mostly an edge of absorption, by 0.7 eV on average, and was usually too wide."}, "notes": ["HSE06's band edges were sought on its k-mesh, at points where the ground state's bands lie at or near their edges, and where its own levels pointed to a narrower gap. So a place that symmetry doesn't fix is usually taken from those bands, and is only rough.", "Excitations within a partly filled d shell can absorb light far below this gap.", "HSE06 with spin–orbit coupling isn't set up here for magnets.", "Spin–orbit coupling, which is left out, may change this gap.", "Coordinates of k are in the reciprocal axes of the conventional cell.", "The remaining notes are on the crystal's structure and ground state.", "r²SCAN+U can choose the wrong magnetic order, or give one to a crystal that really has none."], "caution": "The crystal's structure or ground state is in some doubt; see the notes after the results.", "structure": {"cell": {"a": 5.712, "c": 5.647}, "sites": [["Ca", "1a", 0, 0, 0], ["In", "1d", "1/3", "2/3", 0.5], ["V", "1e", "2/3", "1/3", 0], ["F", "6l", 0.3732, 0.0576, 0.8089]], "relaxed_in": "r²SCAN+U (U = 1 eV on V)", "starting_structure": "a calculated one from the Alexandria database"}, "values": {"band_gap_eV": 3.24, "gap_type": "direct", "valence_top_at": "near k = (0.67, −0.33, 0.11)", "conduction_bottom_at": "near k = (0.67, −0.33, 0.11)", "least_direct_gap_eV": 3.24, "band_gap_with_spin_orbit_eV": null, "sizes_of_the_largest_moments_within_atomic_spheres_μB": {"V": 1.55}}, "ground_state": {"method": "r²SCAN+U", "program": "dft", "energy_above_hull_meV_per_atom": 83, "band_gap_eV": 1.68, "magnetic_order": "ferromagnetic", "kind_of_order_is_decided_in_this_method": false}, "notes_on_the_results": {"notes": ["Both edges belong to the majority spin.", "The conduction bands are as low at M, to within 0.01 eV.", "The remaining notes are on the crystal's structure and ground state.", "The magnetic order is undecided, since the lowest states are too close to rank with confidence.", "The gap depends on the order: in r²SCAN+U and on the same k-points, another state, with opposed spins and no net moment, has a gap that is 0.13 eV wider."]}, "run_times": {"this_property": ["HSE06 single point with band energies (9 atoms, 4×4×4 k-mesh, bands at 2 k-points, spin-polarised): 43 s on 16 vCPUs (AMD EPYC)."]}}